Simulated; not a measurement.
{"formula": "MgMn2(PO4)2F2", "space_group": "P1", "property": "band gap", "method": {"name": "HSE06, without phonons or spin–orbit coupling", "program": "dft", "known_error": "In our tests on 44 magnetic insulators of 3d metals, HSE06 missed the measured gap, mostly an edge of absorption, by 0.7 eV on average, and was usually too wide."}, "notes": ["Excitations within a partly filled d shell can absorb light far below this gap.", "Coordinates of k are in the reciprocal axes of the conventional cell.", "The remaining notes are on the crystal's structure and ground state.", "r²SCAN+U can choose the wrong magnetic order, or give one to a crystal that really has none."], "structure": {"cell": {"a": 5.129, "b": 5.35, "c": 7.379, "alpha": 107.37, "beta": 108.01, "gamma": 98.68}, "sites": [["Mg", "1a", 0, 0, 0], ["Mn", "1a", 0.4582, 0.7476, 0.176], ["Mn", "1a", 0.9547, 0.2608, 0.6555], ["P", "1a", 0.366, 0.3091, 0.406], ["P", "1a", 0.5506, 0.2154, 0.9289], ["O", "1a", 0.2215, 0.1121, 0.8232], ["O", "1a", 0.2341, 0.3904, 0.5662], ["O", "1a", 0.2588, 0.4124, 0.2312], ["O", "1a", 0.2628, 0.9926, 0.288], ["O", "1a", 0.6379, 0.5255, 0.0303], ["O", "1a", 0.6505, 0.0648, 0.0733], ["O", "1a", 0.6899, 0.4105, 0.5136], ["O", "1a", 0.71, 0.1318, 0.7821], ["F", "1a", 0.12, 0.6569, 0.927], ["F", "1a", 0.7788, 0.887, 0.4146]], "relaxed_in": "r²SCAN+U (U = 1.7 eV on Mn)", "starting_structure": "a calculated one from the Materials Project"}, "values": {"band_gap_eV": 3.21, "gap_type": "direct", "valence_top_at": "zone-boundary point k = (0.5, 0, −0.5)", "conduction_bottom_at": "zone-boundary point k = (0.5, 0, −0.5)", "least_direct_gap_eV": 3.21, "sizes_of_the_largest_moments_within_atomic_spheres_μB": {"Mn": 3.31}}, "ground_state": {"method": "r²SCAN+U", "program": "dft", "energy_above_hull_meV_per_atom": 74, "band_gap_eV": 1.57, "magnetic_order": "ferromagnetic"}, "notes_on_the_results": {"notes": ["Both edges belong to the majority spin.", "The valence bands are as high at the zone-boundary point k = (0.5, 0, 0), to within 0.01 eV.", "The remaining notes are on the crystal's structure and ground state.", "Another structure of this formula, one from the Materials Project in space group P-1, lies 18 meV per atom below the crystal."]}, "run_times": {"this_property": ["HSE06 single point with band energies (15 atoms, 45 k-points, bands at 10 k-points, spin-polarised): 55 s on 16 vCPUs (AMD EPYC)."]}}